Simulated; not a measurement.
{"fragment": "BC", "formula": "BC", "face": "tetragonal WSi₂(112)", "about": "Part of a survey of atoms and small clusters of C, B, Si and P, some with N or O, which a precursor or co-reactant might leave in the thermal atomic layer deposition of WSi2 on itself. The slab was cut from the crystal at rev-vdW-DF2's lattice (a = 3.226, c = 7.858 Å), and is 8.4 Å thick, with its lowest 57% of atoms held and Si outermost. In rev-vdW-DF2 it had the lowest surface energy of 19 endings of 9 low-index faces that aren't polar, each in its smallest cell, at chemical potentials midway between those of the film's equilibria with its two neighbouring solids. In rev-vdW-DF2's tests of this slab with Cl, CO and an adatom, a finer k-mesh than the energies' moved an energy of adsorption by up to 0.005 eV (0.3%), a wider cell (where the site was the same) by 0.04 eV (2.4%), and more held layers by 0.09 eV (5.5%), where the percentages are of those energies' mean size. Its outer atoms shift off their symmetric places, in patterns that lie within 0.02 eV a cell of one another. The film is taken to be this form of the crystal, though it may grow in another, or be amorphous.", "method": "Plane-wave PAW DFT. rev-vdW-DF2 made the structures and vibrations, from starts that learned potentials proposed, and r²SCAN+rVV10, optB88-vdW and RPBE are single points on those structures. optB88-vdW is close kin to rev-vdW-DF2, so their agreement shows little, and RPBE has no dispersion, so it binds large fragments too weakly. A star marks what is adsorbed. Each fragment is alone in its cell on a clean face, where a film that grows is crowded and rough. Energies are electronic, with no zero-point energy unless they say so. The slab is W24Si60, with its lowest 48 atoms held, in a cell of 1.24 nm² by 22.5 Å, with a dipole correction. Its k-mesh is 2×2 shifted for structures and 3×3 for energies, which are extrapolated from a Gaussian smearing of 0.2 eV. Each energy had a search for lower electronic states. rev-vdW-DF2's also tested for a magnet, and the other methods have spin only where it found one. Free molecules and solids were relaxed in rev-vdW-DF2 too, in cells and meshes of their own, and each method has one cutoff for them and the slab. Atoms count as bonded within 1.22 times the sum of their covalent radii plus 0.1 Å, and hollows of different stacking aren't told apart. Wavenumbers are with the slab held still, so by the reduced mass the stretch of a bond to one of its atoms is too low, by up to about half where that atom is much the lighter.", "search": "The learned potential PET-MAD relaxed 40 starts, which were made by docking it at random sites. It then tried 16 changes to the lowest. Another learned potential relaxed 48 more starts. DFT relaxed 4 of the proposed structures.", "known_errors": ["Against 9 binding energies of H, O and small molecules on Ru, Rh and Ir, derived from measurements, the mean absolute error was 0.33 eV (29% of the mean size) in rev-vdW-DF2, 0.49 (43%) in r²SCAN+rVV10, 0.33 (29%) in optB88-vdW and 0.29 (25%) in RPBE. In rev-vdW-DF2, all of them were too strong. RPBE's error is mostly that of NH₃ and two alkanes, which it binds too weakly or not at all. In rev-vdW-DF2, 7 differences between them of over 0.2 eV (0.61 on average) were 25% off, and 100% had the right sign. So rev-vdW-DF2 missed our pass mark (0.2 eV and 25%, with differences under 50% off and 85% right in sign). Trends between faces are barely tested. No measured case had a halogen, a precursor or a large ligand, or was on Mo or a compound.", "No measured case had B, Si, P, a bare cluster or a C–C scission, and the error in an energy of formation grows with each atom.", "A random 75 early fragments were searched again, about three times as hard and from another seed. In rev-vdW-DF2 that found a state over 0.1 eV lower (3% of a mean formation energy) in 6 of them, by at most 0.8 eV. The larger ones among them had had about 50 to 65 starts on PET-MAD, where later ones have 112."], "formation_energy_eV": {"reaction": "BH3(g) + CH4(g) → BC* + 3.5 H2(g)", "rev-vdW-DF2": 0.82, "r²SCAN+rVV10": 0.95, "optB88-vdW": 0.9, "RPBE": 1.33, "range": "0.51 eV, 51% of their mean size (0.13 eV without RPBE)", "signs": "agree"}, "in_rev-vdW-DF2": {"bonded": "B to 1 Si and 1 W; C to 2 Si and 1 W", "bonds_to_the_slab_Å": {"B1–Si(s)": [1.92], "B1–W(s)": [2.29], "C2–Si(s)": [1.88, 1.9], "C2–W(s)": [2.3]}, "own_bonds_Å": {"B1–C2": 1.48}, "bader_charge_e": -2.2, "bader_charges_e": {"B1": 0.12, "C2": -2.33}, "work_function_eV": {"clean": 4.63, "with_it": 4.64}, "d_band_centre_of_the_bonded_atoms_when_clean_eV": -0.31, "largest_move_of_a_slab_atom_Å": 0.51, "wavenumbers_cm-1": "260 425 456 575 596 1207", "poses_and_their_eV_above_it_on_the_structures_mesh": [["B to 1 Si and 1 W; C to 2 Si and 1 W", 0.0], ["B to 2 Si and 1 W; C to 1 Si and 1 W", 0.55], ["B to 3 Si and 1 W; C to 3 Si", 0.82], ["B to 3 Si and 1 W; C to 2 Si and 1 W", 1.09]], "structure_Å": "B1 0.00 0.00 0.87; C2 0.81 1.21 0.62; W(s) 0.85 -0.12 -1.26; Si(s) -0.97 -1.46 0.09; Si(s) -0.11 2.49 -0.41; Si(s) 2.64 1.37 0.14"}, "run_times": ["a search for a fragment's poses with the learned potential PET-MAD (86 atoms): 239 s on 16 vCPUs (AMD EPYC).", "relaxations with a learned potential, and not DFT (86 atoms): 9 s on one shared H100.", "rev-vdW-DF2 relaxation of a slab, 5 runs (84 to 86 atoms): 26 to 145 s each on 16 vCPUs (AMD EPYC).", "rev-vdW-DF2 single point on a slab, with a search for lower electronic states, 3 runs (84 to 86 atoms): 18 to 432 s each on 16 vCPUs (AMD EPYC, Intel Xeon).", "r²SCAN+rVV10 single point on a slab, with a search for lower electronic states, 2 runs (84 to 86 atoms): 68 to 90 s each on 16 vCPUs (AMD EPYC).", "optB88-vdW single point on a slab, with a search for lower electronic states, 2 runs (84 to 86 atoms): 23 to 47 s each on 16 vCPUs (AMD EPYC, Intel Xeon).", "RPBE single point on a slab, with a search for lower electronic states, 2 runs (84 to 86 atoms): 18 to 20 s each on 16 vCPUs (AMD EPYC).", "rev-vdW-DF2 force constants of an adsorbate by finite differences in the DFT code (86 atoms): 456 s on 16 vCPUs (Intel Xeon)."]}